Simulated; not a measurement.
{"formula": "Pt2CuSn", "space_group": "Pmmn", "property": "optical response and colour of a metal", "method": {"name": "r²SCAN", "program": "dft", "known_error": "In our tests on 21 metals, its reflectance near 633 nm missed the measured one by 4 percentage points in the median, but by 19 to 28 in copper, TiN and AuAl₂, and in an earlier test by 38 in VN."}, "notes": ["The spectrum is that of independent particles, without local fields or spin–orbit coupling. The free electrons' damping isn't calculated, but taken as 0.1 eV. The transitions between bands are smeared by 0.1 eV, and their lifetimes, which would smooth peaks and dips, are left out.", "A reflectance is a flat surface's at normal incidence, and the colour is that of its mirror reflection in daylight. They and ε are means over polarisations. The film is free-standing and has that mean ε, and the sunlight is AM1.5G. The sphere is far smaller than the wavelength, and a value for a range is a mean over photon energy.", "r²SCAN puts the filled d bands of Cu too high, so any transitions from them begin too low, in a true metal by some tenths of an eV.", "The lowest plasmon is taken as the first energy at which ε₁ rises through zero with an ε₂ under 2, or under 5 if that zero is sharp. The strongest peak of energy loss can lie far higher. Over 8 eV ε₁ often grazes zero, so the plasmon can be many eV wide, and another zero could have counted. Its energy hasn't been tested against measurement."], "caution": "The crystal's structure or ground state is in some doubt; see the notes after the results.", "values": {"unscreened_plasma_energy_of_free_electrons_eV": 7.18, "least_unscreened_plasma_energy_over_polarisations_eV": 5.78, "polarisation_of_plasmon_and_onset": "along a", "lowest_plasmon_eV": 16.21, "interband_onset_eV": null, "reflectance_percent": {"450 nm": 45, "550 nm": 50, "633 nm": 55, "650 nm": 56}, "permittivity_at_633_nm": {"ε1": -3.9, "ε2": 12}, "interband_ε2": {"0.5 eV": 34, "0.75 eV": 13, "1 eV": 9.7, "1.25 eV": 10, "1.5 eV": 9.5, "2 eV": 11, "3 eV": 10, "5 eV": 7.3}, "plasmonic_quality_−ε1/ε2_at_633_nm": 0.32, "colour_CIELAB": {"L*": 76, "a*": 2, "b*": 6, "C*": 6}, "sunlight_absorbed_by_an_opaque_piece_percent": 36, "daylight_through_a_10_nm_film_percent": 36, "width_of_hyperbolic_range_eV": 0.0, "absorption_of_a_small_sphere_in_water_um2_per_um3": {"400 to 700 nm": 21, "700 to 1350 nm": 6.5}, "mean_interband_ε2_from_800_to_2500_nm": 13}, "structure": {"origin_choice": 2, "cell": {"a": 4.617, "b": 5.647, "c": 4.782}, "sites": [["Pt", "4e", 0.25, 0.4998, 0.2007], ["Cu", "2a", 0.25, 0.25, 0.7125], ["Sn", "2b", 0.25, 0.75, 0.6944]], "relaxed_in": "r²SCAN", "starting_structure": "a calculated one from the Alexandria database"}, "ground_state": {"method": "r²SCAN", "program": "dft", "energy_above_hull_meV_per_atom": 55, "magnetic_order": "none"}, "notes_on_the_results": {"notes": ["The free electrons' plasma energy is 7.18 eV (8.1 along a, 5.8 along b and 7.5 along c). The plasmon is given for light polarised along a, where the crystal conducts best. That polarisation's ε₁ first rises through zero at 3.43 eV, but with an ε₂ of 8.8 that is too damped to count as a plasmon. The lowest zero that is sharp, or has little loss, is the plasmon at 16.21 eV.", "For light polarised along a, the ε₂ of the transitions between bands is already over 1 at 0.3 eV, the lowest energy that is looked at, so no onset is given. A clear window, in which it stays under 1 just above the plasmon, is looked for only where the plasmon lies under 5 eV.", "At 633 nm, by axis, ε is −7.1 + 9.9i along a, 3.1 + 12i along b and −7.7 + 14i along c. Depending on the polarisation, it reflects 61% along a, 42% along b and 61% along c, a contrast of 20 points by the unrounded values.", "The absorption of a small sphere of it in water has no strong, clear peak between 0.5 and 5 eV, but rises to 49 μm² per μm³ by 5 eV. The sphere's plasmon needs ε₁ near −3.5 and a small ε₂.", "From 1.59 eV to 4.51 eV, ε₁ is negative for one polarisation and positive for another, and that is the widest of several such stretches. But to count as hyperbolic it has to be larger in size than ε₂ in both, and no such range is 0.05 eV wide. Within that stretch it comes nearest at 2.46 eV, where ε is −3.0 + 10i along a, 3.7 + 12i along b and −3.2 + 11i along c.", "The remaining notes are on the crystal's structure and ground state.", "Another structure of this formula, one from Alexandria in space group I4/mmm, lies 12 meV per atom below the crystal."]}, "run_times": {"this_property": ["r²SCAN single point with independent-particle optics (8 atoms, 490 k-points, 245-point k-mesh for the optics, 131 bands, k·p interpolation between the k-points): 1.8 min on 4 vCPUs (AMD EPYC)."]}}